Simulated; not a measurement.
{"property": "the formation energy and dipole of a step, from a vicinal face", "crystal": "fcc Pt", "terrace": "(100)", "step": "the step along [010]", "vicinal_face": "(701)", "PBEsol_sizes_ang": {"terraces' width": 13.71, "step's period": 3.92, "step's height": 1.96}, "series": ["The step along [010] on Pt(100), by the terraces' width", "The step along [010] between (100) terraces, on the (701) faces of fcc crystals, by the crystal"], "method": "Plane-wave PAW DFT in VASP 6.6.1, in r²SCAN+rVV10, PBEsol, RPBE and LDA, with the dataset Pt (made for PBE), a cutoff of 400 eV and 0.3 eV of first-order Methfessel–Paxton smearing, from which the energies are extrapolated to none. In rVV10, b is 11.95. PBEsol relaxed the atoms, keeping their symmetry, until no force passed 0.010 eV/Å, with rough real-space projectors and 16 k-points in the whole zone. Each method's energy is a single point on that structure, stretched to the method's own bulk lattice, on 72 k-points in PBEsol and as dense a mesh in the others. Each slab's energy includes a small correction for the truncation of its Ewald sum. The runs have no spin. There is no spin–orbit, zero-point or thermal term. No reconstruction was tried, though some real faces and edges have one.", "definitions": "A vicinal face is a regular staircase of terraces and steps, each one layer high. The step's energy is the face's energy less that of its terraces, for each period or length of step, so it includes the steps' interaction at this spacing. The terraces' part is read from a straight line through the energies of relaxed flat slabs of 4 to 13 layers, whose single points have 1600 k-points, at as many Pt atoms for the area projected on the terrace. That fit, and the mean that gives the terrace's work function, weight the thicker slabs more. The dipole is the fall in the work function from the flat terrace's, times the face's area for each period of step and the vacuum's permittivity, and is positive with its positive end outward. Each slab was cut from the bulk crystal with a centre of inversion, so that its two faces are alike, and no atom is held. Lengths are in Å, and atoms are listed from the outermost in. Neighbours are those within 3.32 Å as cut. An atom's move and the mean change in its distances to them are from the slab as cut. Its d centre is the mean energy of its filled d states, relative to the Fermi level.", "known_errors": "This method missed our check against 13 measured step energies, some of which are free energies at high temperature. r²SCAN+rVV10's median error was 17% (PBEsol 11%, LDA 14%, RPBE 41%), within our mark of 20%, but only 61% of clearly different pairs came in the right order, where we asked for 80%. Its eight values on Cu, Ag, Pt and Pb were all within 20%, and two on TiN(100) within 31%. On Nb(110) it was five times the measured value, whose surface probably held oxygen. Its dipoles were 28% under the measured one on Cu(111), and 76% under on Pt(111). In PBEsol tests, steps' energies on Cu(111), Cu(100), Ru(0001), Mo(110) and Ir(111) stayed within ±1.5% in slabs 16 to 24 Å thick. Al's were up to 17% higher at 18 Å than at 24 Å with a denser k-mesh and wider smearing, and their dipoles were up to 3.5 times as large, or of the other sign. From 24 to 36 Å, four of Al's then stayed within ±3%, though their dipoles still moved by 10 to 28%. One on Ir(110) varied by ±9% from 18 to 30 Å, one on Pb(100) by ±10% from 18 to 24 Å, and one on Pb(111) by ±13% from 18 to 36 Å. On wide terraces of Cu and Ag, a k-mesh 1.7 times as dense each way moved them by 1 to 3%. Relaxing in each method moved those on Cu, Ru, Mo and TiN(100) by at most 0.5%. None of 13 steps found a lower structure when shaken in a cell twice as long.", "step_energy_meV_per_period": {"r²SCAN+rVV10": 222, "PBEsol": 245, "RPBE": 130, "LDA": 269}, "step_energy_meV_per_ang": {"r²SCAN+rVV10": 56.5, "PBEsol": 62.5, "RPBE": 32.6, "LDA": 69.0}, "agreement": "The methods agree on its sign, and their range is 64% of their mean.", "changes_in_PBEsol's_energy_per_period_in_numerical_checks": {"a slab about 13 Å thick in place of 18": "+17 meV (7%)", "a k-mesh about 1.25 times as coarse each way": "+4 meV (2%)", "the two flat slabs of the nearest thicknesses in place of the line through all": "-12 meV (5%)"}, "trial_with_spin": "In r²SCAN+rVV10, on the relaxation's k-mesh and begun with 1 μB on each transition-metal atom, the thinner slab kept no moment over 0.05 μB.", "vicinal_face's_surface_energy_J_per_m2": {"r²SCAN+rVV10": 2.448, "PBEsol": 2.292, "RPBE": 1.628, "LDA": 2.467}, "vicinal_face's_work_function_eV": {"r²SCAN+rVV10": 5.68, "PBEsol": 5.67, "RPBE": 5.4, "LDA": 5.92}, "step_dipole_debye_per_period": {"r²SCAN+rVV10": 0.2, "PBEsol": 0.183, "RPBE": 0.166, "LDA": 0.18}, "change_in_PBEsol's_dipole_on_the_thinner_slab": "-0.005 debye (3%)", "in_PBEsol": {"missing_neighbours_per_period_beyond_the_terraces'": 2.0, "estimate_from_the_terrace's_energy_and_square_roots_of_neighbour_counts_meV_per_period": 599, "fall_in_the_step's_energy_by_relaxation_meV_per_period": 297, "slab": {"face": "(701)", "atoms": {"Pt": 64}, "thickness_in_the_terrace's_layers": 9.1, "cell_ang": [[3.916, 0.0, 0.0], [0.0, 13.847, 0.0], [0.0, 0.0, 29.4]], "upper_face's_atoms_that_lack_neighbours": ["Pt at 0.98 5.56 23.23; 6 neighbours; moved by +0.00 -0.11 -0.19; bonds -3.5%; d centre -2.50 eV", "Pt at 2.94 3.73 22.99; 8 neighbours; moved by +0.00 -0.01 -0.16; bonds -1.4%; d centre -2.70 eV", "Pt at 0.98 1.82 22.74; 8 neighbours; moved by +0.00 +0.02 -0.13; bonds -0.9%; d centre -2.65 eV", "Pt at 2.94 13.72 22.50; 8 neighbours; moved by +0.00 +0.01 -0.09; bonds -0.7%; d centre -2.58 eV", "Pt at 0.98 11.79 22.27; 8 neighbours; moved by +0.00 +0.02 -0.05; bonds -0.8%; d centre -2.58 eV", "Pt at 2.94 9.86 22.04; 8 neighbours; moved by +0.00 +0.03 +0.00; bonds -1.1%; d centre -2.65 eV", "Pt at 0.98 7.98 21.91; 9 neighbours; moved by +0.00 +0.09 +0.15; bonds +0.1%; d centre -2.67 eV", "Pt at 2.94 6.10 21.57; 11 neighbours; moved by +0.00 +0.15 +0.08; bonds -0.1%; d centre -3.19 eV"]}}, "terrace's_surface_energy_J_per_m2": {"r²SCAN+rVV10": 2.407, "PBEsol": 2.242, "RPBE": 1.607, "LDA": 2.411}, "terrace's_work_function_eV": {"r²SCAN+rVV10": 5.82, "PBEsol": 5.8, "RPBE": 5.51, "LDA": 6.05}, "bulk_lattices_ang": {"r²SCAN+rVV10": {"a": 3.935}, "PBEsol": {"a": 3.917}, "RPBE": {"a": 3.991}, "LDA": {"a": 3.902}}, "run_times": ["r²SCAN+rVV10 fit of a bulk lattice, in VASP (1 atoms): 153 s on 16 vCPUs (AMD EPYC).", "PBEsol fit of a bulk lattice, in VASP (1 atoms): 38 s on 16 vCPUs (AMD EPYC).", "RPBE fit of a bulk lattice, in VASP (1 atoms): 43 s on 16 vCPUs (AMD EPYC).", "LDA fit of a bulk lattice, in VASP (1 atoms): 37 s on 16 vCPUs (AMD EPYC).", "PBEsol relaxation of a slab, in VASP, 2 runs (46 to 64 atoms): 845 to 2,589 s each on 32 vCPUs (AMD EPYC).", "r²SCAN+rVV10 single point of a slab, in VASP, 2 runs (46 to 64 atoms): 1,004 to 5,114 s each on 32 vCPUs (AMD EPYC).", "PBEsol relaxation of a slab, in VASP, 10 runs (4 to 13 atoms): 46 to 587 s each on 16 vCPUs (AMD EPYC, Intel Xeon).", "r²SCAN+rVV10 single point of a slab, in VASP, 11 runs (4 to 13 atoms): 153 to 1,645 s each on 16 vCPUs (AMD EPYC).", "PBEsol single point of a slab, in VASP, 4 runs (46 to 64 atoms): 973 to 2,925 s each on 32 vCPUs (AMD EPYC, Intel Xeon).", "PBEsol single point of a slab, in VASP, 19 runs (4 to 13 atoms): 28 to 440 s each on 16 vCPUs (AMD EPYC, Intel Xeon).", "RPBE single point of a slab, in VASP (64 atoms): 2,599 s on 32 vCPUs (AMD EPYC).", "RPBE single point of a slab, in VASP, 10 runs (4 to 13 atoms): 48 to 697 s each on 16 vCPUs (AMD EPYC, Intel Xeon).", "LDA single point of a slab, in VASP, 2 runs (64 atoms): 1,692 to 1,988 s each on 32 vCPUs (AMD EPYC, Intel Xeon).", "LDA single point of a slab, in VASP, 18 runs (4 to 13 atoms): 49 to 669 s each on 16 vCPUs (AMD EPYC, Intel Xeon)."]}